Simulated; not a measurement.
{"formula": "SrGa2Se4", "space_group": "I422", "property": "spin–orbit splittings at the band edges", "method": {"name": "r²SCAN with spin–orbit coupling", "program": "dft", "known_error": "In our tests on 11 semiconductors with no atom heavier than tellurium, r²SCAN's split-off energies were typically 5% under the measured ones (in Carrier and Wei, arXiv:cond-mat/0403409), while its gaps are usually too narrow, and its spin splittings have had only one test against measurement (Sakano et al., arXiv:1205.3005)."}, "notes": ["The bands, and so the gap, were made self-consistent with spin–orbit coupling, with no atom moved.", "Coordinates of k are in the reciprocal axes of the conventional cell.", "The remaining notes are on the crystal's structure and ground state.", "The gap in r²SCAN+rVV10 is typically 20 to 30% too narrow, by our tests."], "caution": "The crystal's structure or ground state is in some doubt; see the notes after the results.", "structure": {"cell": {"a": 7.71, "c": 6.22}, "sites": [["Sr", "2a", 0, 0, 0], ["Ga", "4c", 0, 0.5, 0], ["Se", "8j", 0.1698, 0.6698, 0.25]], "relaxed_in": "r²SCAN+rVV10", "starting_structure": "a calculated one from the Alexandria database"}, "values": {"r²SCAN_gap_without_the_coupling_eV": 2.2, "r²SCAN_gap_with_the_coupling_eV": 2.15, "valence_top_at": "near k = (0.21, 0.21, 0)", "conduction_bottom_at": "zone-boundary point k = (1, 0, 0)", "valence_spin_splitting_meV": 1, "conduction_spin_splitting_meV": 0, "conduction_spin_splitting_coefficient_α_eV_Å": "under 0.05"}, "ground_state": {"method": "r²SCAN+rVV10", "program": "dft", "energy_above_hull_meV_per_atom": 20, "magnetic_order": "none"}, "notes_on_the_results": {"notes": ["Without the coupling, neither edge is a threefold level that lies clear of the other bands, so no split-off energy is given.", "Spins at the valence edge: the band's two branches lie 1.2 meV apart. The edge is a valley away from the k-points at which time reversal makes them meet, so it has no linear coefficient.", "Spins at the conduction edge: the band's two branches lie within 1 meV of each other. Near the zone-boundary point k = (1, 0, 0) they have no splitting that is linear in k, or one with a coefficient under 0.05 eV Å. The fit gives about 0.007, which is too small to be resolved here.", "The remaining notes are on the crystal's structure and ground state.", "The crystal lies 20 meV per atom above another structure of this formula, one from OQMD in space group Fddd.", "Another structure of this formula, one from the Materials Project in space group Cccm, lies 15 meV per atom below the crystal."]}, "run_times": {"this_property": ["r²SCAN single point, 2 runs (7 atoms): 7 s (45 k-points) and 12 s (192 k-points) on 4 vCPUs (AMD EPYC).", "r²SCAN single point with band energies, 3 runs (7 atoms, 45 k-points): from 7 s (bands at 9 k-points) to 19 s (bands at 61 k-points) on 4 vCPUs (AMD EPYC), summing to 36 s.", "r²SCAN+SOC single point with band energies (7 atoms, 45 k-points, with a search for the band edges over many further k-points): 20 s on 16 vCPUs (AMD EPYC).", "Together these used 9.0 vCPU-minutes."]}}